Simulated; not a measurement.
{"material": "amorphous Y₀.₇Si₀.₃O₁.₆₅ on Ga₂AsSb", "family": "amorphous insulators on silicon, germanium and other cubic channels", "design": {"channel": "Ga2AsSb", "host": "Y", "guest": "Si", "share": 0.3, "nitrogen": 0}, "what": "one periodic stack of amorphous Y₀.₇Si₀.₃O₁.₆₅ and Ga₂AsSb(001), with two interfaces", "formula": "Ga48Y38As20O101Sb20Si16", "method": "A stack is periodic, with two abrupt interfaces on Ga₂AsSb(001), and has no native oxide, interlayer, hydrogen or fixed charge. Both of the channel's faces end in Ga. The insulator has just enough extra anions to take the electrons of the faces' cut bonds. The channel is an unstrained, ordered cell of eight atoms, and not a random alloy. The insulator was melted and quenched between the faces by the learned potential PET-MAD, with every mass set to 25 u, under restraints that keep the channel whole, its back bonds free of anions, the anions apart and the film unpolarised. Then r²SCAN relaxed it for up to about eight steps at one k-point, with the channel's inner planes held, and lined up the two sides by the potentials at their atoms. The insulator's edges are medians over 6 cells of the glass alone, which PET-MAD quenched and r²SCAN relaxed. They are from PBE0 with 1/ε∞ of exact exchange, in one snapshot of PET-MAD's zero-point and 300 K vibrations. The channel's edges are HSE06's at r²SCAN's lattice, with the valence edge raised as spin–orbit coupling raises r²SCAN's. The code is our DFT code, but for the channel's lattice and spin–orbit shift and the glass's ε∞, which are VASP's.", "check_against_measurements": {"summary": "This method failed its check, against internal photoemission from one group on 12 channels and photoemission from seven groups on silicon. Between channels, a change in the insulator's conduction edge over the channel's valence edge was 0.68 eV off (root mean square), where 0.5 was allowed and predicting no change gives 0.70. A change of insulator was 0.69 eV off for electrons, against 0.64, and 0.87 for holes, against 0.92. Without silica, both were about twice as far off as predicting no change. Against internal photoemission, the conduction edges of insulators other than silica lay 0.5 eV too low on silicon, on average, and 0.5 eV too high on germanium. Barriers for holes were 0.7 eV too high on average, and Al₂O₃'s and HfO₂'s on silicon 0.9 to 2.3 eV too high. Nine of the alloy channels weren't compared, SiGe among them. The channel's gap, which the barrier for electrons subtracts, is unchecked, as are the density, the permittivity and the bonds.", "properties": {}}, "caveats": ["The potential feels no long-range field, and it sets where the ions near the interface end up, and so the interface's dipole. Melting eight pairs again in r²SCAN moved their mean barriers by up to 0.7 eV, and the standard errors leave that out.", "A stack has a gap if r²SCAN gives it over 0.3 eV at its one k-point. The others are averaged in, and the mean is unsound if they are the majority.", "By our own rule, a cell is partly crystallised if its cations' strongest Bragg peak is over half a perfect crystal's. Glassy ones have 0.15 to 0.4 of it, and some lie between.", "The hybrid's gaps of these glasses can miss those of real films by about 2 eV either way. Silica's is 9.9 eV against a measured 8.9 (Afanas'ev and Stesmans, 2000)."], "this_stack": {"electron_barrier_ev": 2.717, "hole_barrier_ev": 3.429, "r2scan_gap_at_one_k_point_ev": 1.337}, "mean_of_all_stacks": {"electron_barrier_ev": 2.534, "hole_barrier_ev": 3.611, "percent_with_a_gap": 100.0}, "partly_crystallised": false, "strongest_bragg_peak_of_the_cations": 0.187, "mean_atom_of_the_channel_faces": {"bonds_to_insulator_anions": 2.062, "bonds_to_insulator_cations": 0.0, "bonds_along_the_face": 0.0, "share_with_under_four_bonds": 0.0}, "largest_force_left_ev_angstrom": 0.198, "quench_ps": 13.8, "structure_from_learned_potential": {"lattice_angstrom": [[11.814, 0.0, 0.0], [0.0, 11.814, 0.0], [0.0, 0.0, 32.283]], "sites_fractional": [["Ga", 0.9869, 0.9985, 0.4561], ["Ga", 0.282, 0.2888, 0.4637], ["Ga", 0.9779, 0.4691, 0.4572], ["Ga", 0.2253, 0.7481, 0.4437], ["Ga", 0.5216, 0.9983, 0.4506], ["Ga", 0.759, 0.2607, 0.4733], ["Ga", 0.5125, 0.4627, 0.4677], ["Ga", 0.7362, 0.7825, 0.453], ["As", 0.1309, 0.3776, 0.4155], ["Sb", 0.376, 0.1328, 0.4147], ["As", 0.1074, 0.879, 0.4069], ["Sb", 0.3925, 0.6228, 0.4159], ["As", 0.628, 0.3626, 0.4155], ["Sb", 0.8721, 0.1433, 0.4121], ["As", 0.625, 0.8812, 0.4022], ["Sb", 0.8684, 0.6294, 0.4148], ["Ga", 0.0162, 0.2533, 0.3669], ["Ga", 0.2401, 0.0039, 0.3668], ["Ga", 0.001, 0.7436, 0.3644], ["Ga", 0.2476, 0.5073, 0.3687], ["Ga", 0.5109, 0.2503, 0.3667], ["Ga", 0.7508, 0.0108, 0.3643], ["Ga", 0.5071, 0.7452, 0.364], ["Ga", 0.7361, 0.4991, 0.3687], ["As", 0.125, 0.125, 0.3202], ["Sb", 0.375, 0.375, 0.3202], ["As", 0.125, 0.625, 0.3202], ["Sb", 0.375, 0.875, 0.3202], ["As", 0.625, 0.125, 0.3202], ["Sb", 0.875, 0.375, 0.3202], ["As", 0.625, 0.625, 0.3202], ["Sb", 0.875, 0.875, 0.3202], ["Ga", 0.0087, 0.0, 0.2745], ["Ga", 0.2413, 0.25, 0.2745], ["Ga", 0.0087, 0.5, 0.2745], ["Ga", 0.2413, 0.75, 0.2745], ["Ga", 0.5087, 0.0, 0.2745], ["Ga", 0.7413, 0.25, 0.2745], ["Ga", 0.5087, 0.5, 0.2745], ["Ga", 0.7413, 0.75, 0.2745], ["As", 0.125, 0.375, 0.2287], ["Sb", 0.375, 0.125, 0.2287], ["As", 0.125, 0.875, 0.2287], ["Sb", 0.375, 0.625, 0.2287], ["As", 0.625, 0.375, 0.2287], ["Sb", 0.875, 0.125, 0.2287], ["As", 0.625, 0.875, 0.2287], ["Sb", 0.875, 0.625, 0.2287], ["Ga", 0.0087, 0.25, 0.183], ["Ga", 0.2413, 0.0, 0.183], ["Ga", 0.0087, 0.75, 0.183], ["Ga", 0.2413, 0.5, 0.183], ["Ga", 0.5087, 0.25, 0.183], ["Ga", 0.7413, 0.0, 0.183], ["Ga", 0.5087, 0.75, 0.183], ["Ga", 0.7413, 0.5, 0.183], ["As", 0.125, 0.125, 0.1372], ["Sb", 0.375, 0.375, 0.1372], ["As", 0.125, 0.625, 0.1372], ["Sb", 0.375, 0.875, 0.1372], ["As", 0.625, 0.125, 0.1372], ["Sb", 0.875, 0.375, 0.1372], ["As", 0.625, 0.625, 0.1372], ["Sb", 0.875, 0.875, 0.1372], ["Ga", 0.0114, 0.9985, 0.0895], ["Ga", 0.2405, 0.2508, 0.0896], ["Ga", 0.006, 0.5071, 0.091], ["Ga", 0.2414, 0.7487, 0.0895], ["Ga", 0.5078, 0.0034, 0.092], ["Ga", 0.7415, 0.2455, 0.093], ["Ga", 0.5078, 0.5004, 0.0903], ["Ga", 0.7389, 0.7521, 0.0896], ["As", 0.1349, 0.3962, 0.0429], ["Sb", 0.3689, 0.1156, 0.0435], ["As", 0.1254, 0.8714, 0.0411], ["Sb", 0.3791, 0.6326, 0.0406], ["As", 0.6159, 0.3591, 0.05], ["Sb", 0.8818, 0.133, 0.046], ["As", 0.6261, 0.8906, 0.0441], ["Sb", 0.8632, 0.6174, 0.0431], ["Ga", 0.9805, 0.3039, 0.0062], ["Ga", 0.2618, 0.971, 0.9917], ["Ga", 0.0094, 0.7353, 0.9996], ["Ga", 0.2286, 0.5492, 0.9886], ["Ga", 0.5208, 0.2271, 0.9988], ["Ga", 0.7297, 0.0371, 0.9975], ["Ga", 0.4845, 0.7941, 0.9992], ["Ga", 0.7479, 0.45, 0.004], ["Y", 0.6281, 0.4585, 0.7441], ["O", 0.2184, 0.0559, 0.9465], ["O", 0.1451, 0.5635, 0.8844], ["O", 0.4625, 0.8156, 0.8296], ["O", 0.9144, 0.8142, 0.7823], ["O", 0.2731, 0.7582, 0.7872], ["Y", 0.4312, 0.8563, 0.9024], ["O", 0.5508, 0.6095, 0.7022], ["O", 0.2088, 0.2728, 0.6482], ["Si", 0.2641, 0.8027, 0.6447], ["O", 0.8312, 0.1359, 0.5075], ["O", 0.2313, 0.2657, 0.8946], ["O", 0.9911, 0.5386, 0.5111], ["O", 0.5615, 0.5443, 0.8931], ["O", 0.4924, 0.3145, 0.8477], ["O", 0.5458, 0.3113, 0.6193], ["Y", 0.9311, 0.091, 0.8245], ["Y", 0.0975, 0.8041, 0.8179], ["O", 0.992, 0.005, 0.6721], ["O", 0.2204, 0.4838, 0.5905], ["Y", 0.956, 0.839, 0.6451], ["Y", 0.7217, 0.8175, 0.9301], ["O", 0.8298, 0.2548, 0.8649], ["Y", 0.6777, 0.9183, 0.8278], ["O", 0.0999, 0.625, 0.9721], ["O", 0.1063, 0.9939, 0.8042], ["O", 0.946, 0.4444, 0.8797], ["O", 0.2813, 0.2865, 0.7394], ["Y", 0.3695, 0.6241, 0.7237], ["Y", 0.843, 0.6463, 0.8093], ["Y", 0.6629, 0.9517, 0.6185], ["O", 0.8237, 0.6321, 0.5642], ["O", 0.2733, 0.0675, 0.6974], ["Si", 0.3166, 0.5555, 0.616], ["Y", 0.4224, 0.9485, 0.7026], ["O", 0.0011, 0.7748, 0.5078], ["Y", 0.9694, 0.9035, 0.9032], ["Si", 0.3866, 0.8313, 0.7885], ["O", 0.2029, 0.5375, 0.7323], ["O", 0.5957, 0.5217, 0.5105], ["O", 0.7688, 0.6068, 0.7447], ["O", 0.8544, 0.359, 0.9784], ["O", 0.7561, 0.1009, 0.8027], ["O", 0.9617, 0.9211, 0.581], ["O", 0.4678, 0.7971, 0.7484], ["O", 0.739, 0.974, 0.549], ["Si", 0.4091, 0.0601, 0.8208], ["O", 0.8109, 0.9972, 0.9493], ["O", 0.9588, 0.7304, 0.8628], ["O", 0.831, 0.9261, 0.478], ["Y", 0.8234, 0.2901, 0.6454], ["O", 0.9878, 0.1911, 0.6249], ["O", 0.78, 0.8027, 0.6107], ["O", 0.0674, 0.0325, 0.5061], ["Y", 0.8785, 0.1805, 0.9311], ["Y", 0.6772, 0.1181, 0.7405], ["O", 0.9882, 0.4031, 0.6613], ["O", 0.6909, 0.7521, 0.5055], ["Y", 0.7927, 0.4545, 0.5348], ["O", 0.7295, 0.4102, 0.9023], ["Y", 0.5499, 0.4769, 0.6491], ["Y", 0.8414, 0.8121, 0.5404], ["O", 0.6618, 0.6048, 0.6144], ["O", 0.6456, 0.5085, 0.9669], ["O", 0.3671, 0.0087, 0.8647], ["Y", 0.5691, 0.6651, 0.5509], ["Si", 0.947, 0.0945, 0.7068], ["O", 0.1355, 0.8909, 0.8778], ["O", 0.8864, 0.6454, 0.6455], ["Si", 0.7513, 0.0247, 0.5023], ["O", 0.1783, 0.4386, 0.8021], ["Y", 0.064, 0.3538, 0.6009], ["Y", 0.596, 0.2059, 0.5721], ["O", 0.7418, 0.1369, 0.6079], ["O", 0.5621, 0.765, 0.9519], ["O", 0.851, 0.8297, 0.702], ["Y", 0.1314, 0.8801, 0.5522], ["Y", 0.5112, 0.6325, 0.8363], ["Si", 0.8558, 0.8893, 0.7473], ["O", 0.2846, 0.6906, 0.6177], ["O", 0.5917, 0.8901, 0.6757], ["O", 0.0475, 0.2333, 0.5451], ["O", 0.8403, 0.9413, 0.8579], ["O", 0.2468, 0.845, 0.4901], ["Y", 0.1338, 0.3593, 0.704], ["Y", 0.1496, 0.097, 0.6452], ["Y", 0.1111, 0.3649, 0.8583], ["Y", 0.4474, 0.3895, 0.9056], ["O", 0.5007, 0.3802, 0.7052], ["O", 0.6746, 0.718, 0.8192], ["Si", 0.3706, 0.8359, 0.5108], ["Y", 0.6499, 0.7564, 0.7198], ["O", 0.8623, 0.3807, 0.4781], ["Y", 0.8864, 0.5273, 0.6996], ["Si", 0.2789, 0.5733, 0.8925], ["O", 0.366, 0.9706, 0.7813], ["Si", 0.138, 0.1382, 0.5311], ["O", 0.0085, 0.4532, 0.7458], ["O", 0.9184, 0.0152, 0.7477], ["O", 0.8696, 0.367, 0.5852], ["O", 0.1583, 0.6261, 0.4732], ["O", 0.9317, 0.7741, 0.9514], ["Y", 0.6512, 0.2359, 0.8297], ["Y", 0.1818, 0.0733, 0.8707], ["Y", 0.9083, 0.1102, 0.5715], ["O", 0.2417, 0.1934, 0.5065], ["Y", 0.3624, 0.3682, 0.7997], ["O", 0.4669, 0.5256, 0.7814], ["Y", 0.397, 0.2426, 0.6871], ["O", 0.7772, 0.4548, 0.8239], ["O", 0.641, 0.1508, 0.976], ["O", 0.8266, 0.1567, 0.6976], ["O", 0.2929, 0.7833, 0.6924], ["Si", 0.1101, 0.5233, 0.7702], ["O", 0.3731, 0.8784, 0.9705], ["O", 0.1436, 0.8549, 0.6295], ["O", 0.4025, 0.7042, 0.5198], ["O", 0.4718, 0.9003, 0.4899], ["O", 0.0829, 0.2113, 0.8221], ["O", 0.3499, 0.6895, 0.8877], ["O", 0.5439, 0.0727, 0.8157], ["O", 0.6436, 0.2839, 0.7673], ["O", 0.6369, 0.0683, 0.4809], ["Y", 0.2937, 0.5534, 0.5288], ["Si", 0.4346, 0.9234, 0.5907], ["Y", 0.1944, 0.1182, 0.7638], ["O", 0.3025, 0.5086, 0.9384], ["O", 0.4208, 0.2817, 0.9596], ["O", 0.4264, 0.5516, 0.5842], ["O", 0.049, 0.6292, 0.7913], ["O", 0.6791, 0.3005, 0.522], ["O", 0.3668, 0.4088, 0.4885], ["Si", 0.0674, 0.6547, 0.5108], ["O", 0.5353, 0.8322, 0.5863], ["O", 0.0532, 0.1779, 0.7175], ["O", 0.7707, 0.6321, 0.9121], ["Si", 0.6784, 0.5326, 0.9194], ["O", 0.7196, 0.9131, 0.7562], ["O", 0.3429, 0.4849, 0.8601], ["Si", 0.7861, 0.6608, 0.6116], ["O", 0.7385, 0.4268, 0.6828], ["O", 0.4997, 0.0438, 0.5935], ["Y", 0.2295, 0.2322, 0.9581], ["O", 0.0396, 0.2422, 0.958], ["O", 0.3277, 0.1673, 0.8108], ["O", 0.3543, 0.5163, 0.6614], ["O", 0.3586, 0.9058, 0.6331], ["Si", 0.8241, 0.3955, 0.8655], ["O", 0.3385, 0.8998, 0.5554], ["O", 0.6077, 0.8974, 0.889], ["O", 0.1703, 0.0656, 0.5734], ["O", 0.9953, 0.0902, 0.8918], ["O", 0.1518, 0.6767, 0.5495], ["Y", 0.9798, 0.6153, 0.9122], ["O", 0.5129, 0.1085, 0.7084]]}, "structure_after_r2scan": {"lattice_angstrom": [[11.814, 0.0, 0.0], [0.0, 11.814, 0.0], [0.0, 0.0, 32.283]], "sites_fractional": [["Ga", 0.9863, 0.9909, 0.4576], ["Ga", 0.2802, 0.2863, 0.464], ["Ga", 0.9758, 0.4671, 0.4576], ["Ga", 0.2249, 0.745, 0.4448], ["Ga", 0.5212, 0.994, 0.4509], ["Ga", 0.7616, 0.2554, 0.4728], ["Ga", 0.5093, 0.4621, 0.4678], ["Ga", 0.7354, 0.779, 0.4533], ["As", 0.1299, 0.3767, 0.4162], ["Sb", 0.3769, 0.1312, 0.4156], ["As", 0.1067, 0.8758, 0.4077], ["Sb", 0.3923, 0.6225, 0.4165], ["As", 0.6265, 0.36, 0.4163], ["Sb", 0.8756, 0.1391, 0.413], ["As", 0.6259, 0.8796, 0.4021], ["Sb", 0.8673, 0.6269, 0.4152], ["Ga", 0.0164, 0.2533, 0.3668], ["Ga", 0.2397, 0.0034, 0.3676], ["Ga", 0.9994, 0.7418, 0.3645], ["Ga", 0.2471, 0.5061, 0.3691], ["Ga", 0.5098, 0.2489, 0.3667], ["Ga", 0.751, 0.0105, 0.3644], ["Ga", 0.5066, 0.7443, 0.364], ["Ga", 0.7337, 0.497, 0.369], ["As", 0.125, 0.125, 0.3202], ["Sb", 0.375, 0.375, 0.3202], ["As", 0.125, 0.625, 0.3202], ["Sb", 0.375, 0.875, 0.3202], ["As", 0.625, 0.125, 0.3202], ["Sb", 0.875, 0.375, 0.3202], ["As", 0.625, 0.625, 0.3202], ["Sb", 0.875, 0.875, 0.3202], ["Ga", 0.0087, 0.0, 0.2745], ["Ga", 0.2413, 0.25, 0.2745], ["Ga", 0.0087, 0.5, 0.2745], ["Ga", 0.2413, 0.75, 0.2745], ["Ga", 0.5087, 0.0, 0.2745], ["Ga", 0.7413, 0.25, 0.2745], ["Ga", 0.5087, 0.5, 0.2745], ["Ga", 0.7413, 0.75, 0.2745], ["As", 0.125, 0.375, 0.2287], ["Sb", 0.375, 0.125, 0.2287], ["As", 0.125, 0.875, 0.2287], ["Sb", 0.375, 0.625, 0.2287], ["As", 0.625, 0.375, 0.2287], ["Sb", 0.875, 0.125, 0.2287], ["As", 0.625, 0.875, 0.2287], ["Sb", 0.875, 0.625, 0.2287], ["Ga", 0.0087, 0.25, 0.183], ["Ga", 0.2413, 0.0, 0.183], ["Ga", 0.0087, 0.75, 0.183], ["Ga", 0.2413, 0.5, 0.183], ["Ga", 0.5087, 0.25, 0.183], ["Ga", 0.7413, 0.0, 0.183], ["Ga", 0.5087, 0.75, 0.183], ["Ga", 0.7413, 0.5, 0.183], ["As", 0.125, 0.125, 0.1372], ["Sb", 0.375, 0.375, 0.1372], ["As", 0.125, 0.625, 0.1372], ["Sb", 0.375, 0.875, 0.1372], ["As", 0.625, 0.125, 0.1372], ["Sb", 0.875, 0.375, 0.1372], ["As", 0.625, 0.625, 0.1372], ["Sb", 0.875, 0.875, 0.1372], ["Ga", 0.0133, 0.9966, 0.0898], ["Ga", 0.2412, 0.2499, 0.0898], ["Ga", 0.007, 0.5064, 0.0913], ["Ga", 0.2426, 0.747, 0.0895], ["Ga", 0.5101, 0.0007, 0.0923], ["Ga", 0.7437, 0.2433, 0.0936], ["Ga", 0.5087, 0.4993, 0.0905], ["Ga", 0.7397, 0.7506, 0.0899], ["As", 0.1371, 0.3951, 0.0435], ["Sb", 0.3687, 0.1122, 0.0448], ["As", 0.126, 0.8691, 0.0412], ["Sb", 0.3796, 0.6294, 0.0411], ["As", 0.6165, 0.356, 0.0511], ["Sb", 0.883, 0.13, 0.0464], ["As", 0.6291, 0.8884, 0.0441], ["Sb", 0.8619, 0.6136, 0.0436], ["Ga", 0.9841, 0.2998, 0.0072], ["Ga", 0.2645, 0.9674, 0.9924], ["Ga", 0.0088, 0.7315, 0.001], ["Ga", 0.2286, 0.5454, 0.9896], ["Ga", 0.5211, 0.2244, 0.0006], ["Ga", 0.731, 0.0346, 0.9977], ["Ga", 0.4856, 0.7895, 0.0005], ["Ga", 0.7503, 0.4442, 0.005], ["Y", 0.6265, 0.4537, 0.7454], ["O", 0.2209, 0.0519, 0.9471], ["O", 0.1468, 0.5662, 0.8853], ["O", 0.4685, 0.8127, 0.8306], ["O", 0.9165, 0.8062, 0.7828], ["O", 0.278, 0.7525, 0.7891], ["Y", 0.4361, 0.8526, 0.9041], ["O", 0.5502, 0.6038, 0.704], ["O", 0.2062, 0.2667, 0.6505], ["Si", 0.2661, 0.7979, 0.6454], ["O", 0.8315, 0.1305, 0.5085], ["O", 0.2425, 0.2666, 0.897], ["O", 0.9912, 0.5347, 0.5118], ["O", 0.5616, 0.5334, 0.8941], ["O", 0.4927, 0.3098, 0.848], ["O", 0.5742, 0.312, 0.619], ["Y", 0.9337, 0.0871, 0.8257], ["Y", 0.0987, 0.7983, 0.8194], ["O", 0.9902, 0.9996, 0.6733], ["O", 0.2207, 0.479, 0.5922], ["Y", 0.9572, 0.833, 0.6462], ["Y", 0.7231, 0.8076, 0.9333], ["O", 0.8353, 0.2484, 0.8661], ["Y", 0.6794, 0.9117, 0.8298], ["O", 0.0997, 0.6217, 0.9737], ["O", 0.1065, 0.9884, 0.8054], ["O", 0.9514, 0.437, 0.8828], ["O", 0.2789, 0.2796, 0.7417], ["Y", 0.3692, 0.6191, 0.7255], ["Y", 0.8445, 0.641, 0.8109], ["Y", 0.6656, 0.9471, 0.6192], ["O", 0.8188, 0.6267, 0.5649], ["O", 0.2731, 0.0612, 0.6986], ["Si", 0.3176, 0.5509, 0.6173], ["Y", 0.4236, 0.9429, 0.7034], ["O", 0.0009, 0.7708, 0.508], ["Y", 0.9689, 0.8985, 0.9039], ["Si", 0.3909, 0.8267, 0.7899], ["O", 0.2024, 0.5308, 0.7338], ["O", 0.5937, 0.5172, 0.511], ["O", 0.767, 0.6019, 0.7463], ["O", 0.8576, 0.3543, 0.9797], ["O", 0.7577, 0.0992, 0.8038], ["O", 0.9627, 0.9149, 0.5821], ["O", 0.4702, 0.7937, 0.7492], ["O", 0.7402, 0.9677, 0.5494], ["Si", 0.4114, 0.0552, 0.8223], ["O", 0.8118, 0.9928, 0.9498], ["O", 0.9579, 0.7256, 0.8643], ["O", 0.8323, 0.9218, 0.4783], ["Y", 0.8168, 0.2844, 0.646], ["O", 0.9862, 0.1855, 0.6261], ["O", 0.7818, 0.7978, 0.6114], ["O", 0.0666, 0.0278, 0.5075], ["Y", 0.8836, 0.1755, 0.9325], ["Y", 0.6758, 0.1133, 0.7429], ["O", 0.9847, 0.395, 0.6634], ["O", 0.6905, 0.7482, 0.5058], ["Y", 0.7916, 0.4478, 0.5355], ["O", 0.7326, 0.4021, 0.9029], ["Y", 0.5507, 0.4729, 0.6506], ["Y", 0.8412, 0.806, 0.5409], ["O", 0.66, 0.6032, 0.6167], ["O", 0.6471, 0.4992, 0.9678], ["O", 0.3698, 0.0038, 0.8663], ["Y", 0.5699, 0.66, 0.5517], ["Si", 0.9451, 0.0881, 0.7083], ["O", 0.1357, 0.8857, 0.879], ["O", 0.8849, 0.6386, 0.6466], ["Si", 0.7518, 0.0195, 0.5029], ["O", 0.1774, 0.4311, 0.8033], ["Y", 0.0609, 0.3487, 0.6028], ["Y", 0.6028, 0.2002, 0.5719], ["O", 0.7454, 0.1281, 0.6085], ["O", 0.5622, 0.7567, 0.9533], ["O", 0.8503, 0.8244, 0.7029], ["Y", 0.132, 0.8761, 0.553], ["Y", 0.5112, 0.6268, 0.8385], ["Si", 0.8554, 0.8819, 0.7487], ["O", 0.2868, 0.6868, 0.6178], ["O", 0.5932, 0.8871, 0.6766], ["O", 0.0476, 0.2292, 0.5465], ["O", 0.8454, 0.9388, 0.8568], ["O", 0.2454, 0.8399, 0.4916], ["Y", 0.1292, 0.3506, 0.7064], ["Y", 0.1475, 0.091, 0.6463], ["Y", 0.1167, 0.3604, 0.861], ["Y", 0.441, 0.38, 0.9061], ["O", 0.4985, 0.3739, 0.7062], ["O", 0.6769, 0.7107, 0.823], ["Si", 0.3706, 0.8308, 0.5115], ["Y", 0.6506, 0.7509, 0.7199], ["O", 0.863, 0.3765, 0.4788], ["Y", 0.8844, 0.5212, 0.7012], ["Si", 0.2807, 0.5716, 0.8934], ["O", 0.3678, 0.9656, 0.783], ["Si", 0.1378, 0.1343, 0.532], ["O", 0.0072, 0.4481, 0.7476], ["O", 0.9171, 0.0083, 0.7492], ["O", 0.868, 0.3626, 0.5865], ["O", 0.1593, 0.6226, 0.4742], ["O", 0.9311, 0.7699, 0.9526], ["Y", 0.6536, 0.2329, 0.8317], ["Y", 0.1839, 0.0676, 0.8725], ["Y", 0.9105, 0.1037, 0.5723], ["O", 0.2401, 0.1897, 0.5066], ["Y", 0.3631, 0.3641, 0.8007], ["O", 0.4668, 0.5213, 0.7828], ["Y", 0.3923, 0.2355, 0.6905], ["O", 0.787, 0.4492, 0.8254], ["O", 0.6391, 0.1463, 0.9772], ["O", 0.8256, 0.1518, 0.6992], ["O", 0.2942, 0.7776, 0.6931], ["Si", 0.11, 0.517, 0.7718], ["O", 0.3766, 0.8758, 0.9716], ["O", 0.1454, 0.8512, 0.6308], ["O", 0.4019, 0.6996, 0.5216], ["O", 0.4705, 0.8915, 0.4884], ["O", 0.0888, 0.2054, 0.8262], ["O", 0.3554, 0.6856, 0.8883], ["O", 0.5463, 0.0683, 0.8172], ["O", 0.642, 0.2797, 0.7693], ["O", 0.6363, 0.0613, 0.4819], ["Y", 0.2929, 0.5486, 0.5304], ["Si", 0.4367, 0.9195, 0.5914], ["Y", 0.1966, 0.1095, 0.7654], ["O", 0.3025, 0.5069, 0.9393], ["O", 0.4214, 0.2802, 0.9618], ["O", 0.4273, 0.5455, 0.5855], ["O", 0.0511, 0.6234, 0.7932], ["O", 0.6808, 0.2947, 0.5215], ["O", 0.3636, 0.4069, 0.4887], ["Si", 0.0672, 0.6506, 0.5114], ["O", 0.5373, 0.8283, 0.5868], ["O", 0.052, 0.1699, 0.7198], ["O", 0.7708, 0.6236, 0.9137], ["Si", 0.6787, 0.5231, 0.9202], ["O", 0.7196, 0.9046, 0.7584], ["O", 0.3413, 0.4815, 0.8608], ["Si", 0.785, 0.6561, 0.6127], ["O", 0.7367, 0.4218, 0.685], ["O", 0.5016, 0.0401, 0.5946], ["Y", 0.2338, 0.2275, 0.9602], ["O", 0.0446, 0.24, 0.9588], ["O", 0.3295, 0.1617, 0.8122], ["O", 0.3549, 0.5134, 0.6628], ["O", 0.3606, 0.901, 0.6337], ["Si", 0.8303, 0.3889, 0.8672], ["O", 0.3412, 0.8977, 0.5557], ["O", 0.6131, 0.8908, 0.8915], ["O", 0.1706, 0.0619, 0.5743], ["O", 0.9984, 0.084, 0.8936], ["O", 0.1495, 0.6724, 0.5507], ["Y", 0.9811, 0.611, 0.9138], ["O", 0.5106, 0.1035, 0.7112]]}, "definitions": "The barrier for holes is the channel's valence edge less the insulator's, and that for electrons is the insulator's conduction edge less the channel's. By our own rule, the glass's valence edge passes over one filled level for every 20 anions, which in oxides usually puts it 0.2 to 0.7 eV under the highest, and with nitrogen can put it further. Its conduction edge passes over up to as many empty levels that are spread over fewer than ten atoms.", "run_times": ["r²SCAN and HSE06 on the channel's crystal in our DFT code (8 atoms): 91 s on 16 vCPUs (AMD EPYC).", "melt, quench and vibrations of the glass with PET-MAD, 6 runs (106 atoms): 1,943 to 2,225 s each on 4 vCPUs (AMD EPYC).", "r²SCAN relaxation of the glass in our DFT code, 6 runs (106 atoms): 108 to 1,017 s each on 16 vCPUs (AMD EPYC, Intel Xeon).", "levels of the glass in our DFT code, once with HSE06 and twice with dielectric-dependent PBE0, 6 runs (106 atoms): 289 to 596 s each on 16 vCPUs (AMD EPYC, Intel Xeon).", "melt and quench of the insulator on the channel with PET-MAD, 10 runs (243 atoms): 502 to 1,318 s each on 16 vCPUs (AMD EPYC, Intel Xeon).", "r²SCAN relaxation of the stack in our DFT code, 10 runs (243 atoms): 240 to 669 s each on 16 vCPUs (AMD EPYC, Intel Xeon)."]}